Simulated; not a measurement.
{"formula": "K3Dy2HoS6", "space_group": "C2/m", "property": "electric field gradients and quadrupole couplings", "method": {"name": "r²SCAN+rVV10", "program": "our DFT code", "known_error": "In our tests on 74 crystals, 83 quadrupole couplings of various elements lay typically 10% from the measured ones, and within 25% four times in five, though small ones can be far off."}, "notes": ["The gradients are for atoms at rest. Vzz is the tensor's principal value of largest size. A coupling is the size of eQVzz/h, for the isotope's tabulated quadrupole moment Q (Stone, IAEA, INDC(NDS)-0833, 2021). A site's number counts its element's sites in the structure's order.", "Any hyperfine field from the 4f moments of Dy and Ho is left out.", "The remaining notes are on the crystal's structure and ground state.", "Dy and Ho are calculated as trivalent, with their 4f electrons held in the core, so those moments and levels are left out. Their PAW files are pslibrary's, regenerated with an added f projector that was set by agreement with VASP.", "The gap in r²SCAN+rVV10 is usually too narrow, but the 4f levels that are left out, above all Pr's and Tb's, can really lie inside a wide gap, and make the real one narrower still."], "values": {"sites": {"K1": {"Vzz_1e21_V_per_m2": -1.91, "asymmetry": 0.01, "Vzz_axis": "at 46° to its shortest bond (to S)", "isotope": "39K", "quadrupole_coupling_size_MHz": 2.78, "highest_NQR_line_MHz": 1.39}, "K2": {"Vzz_1e21_V_per_m2": -1.91, "asymmetry": 0.0, "Vzz_axis": "at 46° to its shortest bond (to S)", "isotope": "39K", "quadrupole_coupling_size_MHz": 2.78, "highest_NQR_line_MHz": 1.39}, "Dy": {"Vzz_1e21_V_per_m2": null}, "Ho": {"Vzz_1e21_V_per_m2": null}, "S1": {"Vzz_1e21_V_per_m2": 0.088, "asymmetry": 0.65, "isotope": "33S", "quadrupole_coupling_size_MHz": 0.148, "highest_NQR_line_MHz": 0.079}, "S2": {"Vzz_1e21_V_per_m2": 0.088, "asymmetry": 0.61, "isotope": "33S", "quadrupole_coupling_size_MHz": 0.147, "highest_NQR_line_MHz": 0.078}}}, "structure": {"cell": {"a": 6.944, "b": 12.029, "c": 7.625, "beta": 107.68}, "sites": [["K", "2a", 0, 0, 0], ["K", "4g", 0, 0.3331, 0], ["Dy", "4h", 0, 0.1666, 0.5], ["Ho", "2d", 0, 0.5, 0.5], ["S", "4i", 0.2358, 0, 0.7039], ["S", "8j", 0.234, 0.3339, 0.7038]], "relaxed_in": "r²SCAN+rVV10", "starting_structure": "a calculated one from the Alexandria database"}, "ground_state": {"method": "r²SCAN+rVV10", "program": "our DFT code", "energy_above_hull_meV_per_atom": 0, "magnetic_order_without_4f_moments": "none"}, "notes_on_the_results": {"notes": ["In 10²¹ V/m², Vzz comes out as +3.99 (asymmetry 0.00) at Dy and +3.72 (asymmetry 0.01) at Ho. That isn't given as a value, since the 4f electrons are frozen as a round shell, which leaves out their own gradient."]}, "run_times": {"this_property": ["Our DFT code, r²SCAN+rVV10 single point with electric field gradients (12 atoms, 135 k-points): 12 s on 16 vCPUs (Intel Xeon)."]}}